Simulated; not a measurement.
{"material": "amorphous ZrO₂", "defect": "I in place of O", "method": "These results are calculated by density functional theory, in the hybrid HSE06 unless a key names another functional. The film is modelled by 6 periodic cells, with no surface, which were chosen from 12 for a low energy and a wide gap. First the learned potential PET-MAD-S 1.6 quenched them from the melt at about 70 K/ps, with springs to keep hot anions from pairing. r²SCAN then aged each by keeping whichever of over 100 local disturbances lowered it, and r²SCAN+rVV10 relaxed it to zero stress. Plain r²SCAN then relaxed its atoms once more. Each site is a random O atom of a cell. The film only relaxes about the defect, and isn't melted or annealed with it, so an impurity that was there during growth may be bonded otherwise. Our plane-wave PAW DFT code relaxed each charge at fixed volume and spin, first in r²SCAN (500 eV) from distorted starts and from the neighbouring charges' structures, and then in HSE06 (450 eV) from the best of those, at Γ. Spin–orbit coupling and zero-point motion are left out. Charged cells have Kumagai and Oba's correction, and vertical levels that of Gake et al., both in our own code, with the film's dielectric constants from perturbation theory in r²SCAN, at Γ in one to three of its cells.", "known_error": "In our tests, mostly on vacancies, H and main-group guests in oxides and nitrides, a site's thermodynamic level in HSE06 moved by 0.05 eV in VASP at the same structures (root mean square), by 0.2 in a cell four times as large, and by 0.2 with 60% more starts, which moved a mean of six sites by 0.1. Most hardly moved, and a few by 1 eV or more. Those starts moved HSE06's vertical levels by 0.4 eV, and formation energies in both HSE06 and r²SCAN by 0.2, apart from two sites in Si₃N₄. Where we compared them, HSE06's gaps of such cells lay from about 1.5 eV under measured ones (SiO₂ and AlN) to about 1 over (Nb₂O₅), so whether a level near an edge is in a real film's gap isn't settled.", "check_against_measurements": "In HSE06, eleven vertical levels in amorphous oxides were 0.9 eV from measured absorption, photoemission and detrapping energies (root mean square), which misses our bar of 0.6, though an absorption also has the attraction that these leave out. The error in a change was 1.2 eV, against 2.1 for predicting none. HSE06's thermodynamic levels in two silicate glasses failed against redox potentials in melts: under 80% of pairs were in order, and changes were worse than predicting none. A melt compensates each charge and these cells don't, and the errors follow the defect's charge, by about 1 eV for each unit.", "definitions": "A level is the Fermi level at which two relaxed charges are equal in energy, whatever barrier lies between them. A vertical level keeps the atoms of its first charge, and has no attraction between electron and hole. Each method's edges are its own highest filled and lowest empty levels of the same cell with nothing added. They can be tail states, and they and the film's own traps can lie on the miscoordinated atoms that a fast quench leaves. U is the level at which a charge gains an electron less that at which it loses one. It is given only at sites where every carrier is on or beside the defect, so its mean needn't be the difference of the mean levels. A carrier counts as spread if under about half of it lies in a sphere of 15 atoms' volume. So small a cell can't hold a shallow, hydrogen-like state. A state with no unpaired electron is spin-restricted. Each method has its own state of each charge, which is the lowest that it found, except that one with a spread carrier has to be 0.7 eV lower to count, and one with a carrier trapped elsewhere 0.5 eV. Charges that weren't tried can be lower, as the film itself can trap further carriers. A bond is any contact within 0.45 Å of the covalent radii's sum that no third atom bridges at over 80°. Formation energies have the Fermi level at the method's own valence edge, and exchange atoms with solid I₂ and O₂ molecules. They leave out what the glass itself gained, where undoing the defect shows a gain. An atom's spin or share is that in its Voronoi cell.", "charges_tried": ["+1", "0", "−1"], "site": "6 of 6", "place_angstrom": [1.78, 10.8, 6.7], "bonds_of_the_O_that_was_there_in_r2scan": "Zr at 2.03, Zr at 2.09, Zr at 2.17, Zr at 2.78 Å", "the_host_cells_atoms_by_number_of_bonds_in_r2scan": {"O": {"2": 3, "3": 46, "4": 23}, "Zr": {"5": 1, "6": 15, "7": 19, "8": 1}}, "structure_before_relaxing_made_from_the_r2scan_host": {"lattice_angstrom": [[10.994, 0.081, 0.074], [0.081, 10.905, 0.126], [0.074, 0.126, 11.398]], "positions_angstrom": {"O1": [4.86, 6.27, 2.72], "O2": [1.33, 9.78, 9.16], "O3": [1.56, 4.63, 2.19], "O4": [8.63, 9.08, 5.44], "O5": [1.15, 8.59, 0.86], "O6": [3.17, 3.55, 7.18], "O7": [1.29, 1.63, 1.76], "O8": [3.25, 0.79, 4.55], "O9": [8.78, 1.88, 11.35], "O10": [1.94, 6.89, 8.3], "O11": [4.23, 0.2, 7.14], "O12": [4.74, 4.0, 4.58], "O13": [1.36, 8.25, 5.72], "O14": [10.68, 7.02, 3.38], "O15": [9.12, 9.49, 0.29], "O16": [6.85, 5.17, 5.95], "O17": [9.93, 2.84, 2.06], "O18": [4.96, 5.86, 8.53], "O19": [7.55, 9.6, 9.31], "O20": [2.74, 5.62, 5.71], "O21": [7.05, 10.8, 6.62], "O22": [7.15, 7.21, 10.56], "O23": [6.08, 8.7, 4.34], "O24": [2.41, 1.27, 8.63], "O25": [8.53, 10.79, 3.04], "O26": [8.61, 3.41, 7.22], "O27": [5.68, 0.13, 3.44], "O28": [7.58, 5.42, 1.07], "O29": [0.25, 1.06, 4.26], "O30": [7.29, 3.99, 10.38], "O31": [9.87, 10.48, 9.27], "O32": [3.7, 9.11, 5.3], "O33": [3.99, 8.4, 8.26], "O34": [10.1, 6.32, 1.08], "O35": [4.88, 6.81, 5.82], "O36": [9.74, 4.17, 11.08], "O37": [2.22, 6.03, 0.09], "O38": [5.79, 3.35, 7.77], "O39": [5.4, 1.76, 5.48], "O40": [8.26, 4.4, 3.23], "O41": [3.13, 10.69, 11.05], "O42": [10.56, 3.95, 4.82], "O43": [4.65, 7.76, 10.76], "O44": [3.84, 3.52, 2.21], "O45": [0.65, 4.57, 8.17], "O46": [1.56, 3.14, 10.99], "O47": [7.77, 1.54, 8.84], "O48": [0.28, 0.12, 0.01], "O49": [0.97, 2.34, 6.91], "O50": [8.19, 2.13, 5.07], "O51": [9.76, 0.25, 6.69], "O52": [10.43, 7.45, 10.1], "O53": [6.68, 10.76, 0.66], "O54": [9.17, 5.47, 8.89], "O55": [4.88, 5.27, 11.4], "O56": [10.93, 6.08, 6.26], "O57": [7.51, 7.74, 2.2], "O58": [3.2, 4.48, 9.71], "O59": [2.13, 3.36, 4.54], "O60": [9.99, 8.19, 7.39], "O61": [2.49, 6.91, 3.2], "O62": [8.65, 6.5, 4.8], "O63": [4.62, 2.54, 10.69], "O64": [10.85, 9.64, 4.29], "O65": [10.77, 2.22, 9.39], "O66": [2.59, 9.57, 2.97], "O67": [6.43, 2.47, 2.07], "O68": [5.2, 10.3, 9.78], "O69": [3.85, 0.82, 1.68], "O70": [5.13, 8.7, 1.71], "O71": [6.96, 8.06, 7.41], "Zr72": [1.81, 3.17, 8.94], "Zr73": [4.86, 4.76, 6.45], "Zr74": [8.81, 6.31, 2.68], "Zr75": [0.59, 2.77, 3.28], "Zr76": [10.78, 2.15, 0.3], "Zr77": [8.27, 11.0, 10.63], "Zr78": [2.06, 10.68, 1.35], "Zr79": [8.59, 9.63, 7.56], "Zr80": [4.85, 0.69, 11.36], "Zr81": [5.99, 8.37, 9.26], "Zr82": [1.09, 4.3, 6.12], "Zr83": [8.92, 3.3, 9.26], "Zr84": [1.01, 6.73, 1.73], "Zr85": [5.31, 10.55, 5.5], "Zr86": [2.97, 1.64, 6.38], "Zr87": [1.74, 10.13, 4.79], "Zr88": [10.83, 6.56, 8.28], "Zr89": [9.38, 0.24, 4.6], "Zr90": [4.16, 8.17, 3.35], "Zr91": [8.58, 4.17, 5.24], "Zr92": [4.9, 2.08, 3.3], "Zr93": [6.91, 7.29, 5.61], "Zr94": [7.09, 1.93, 6.89], "Zr95": [8.93, 6.11, 10.81], "Zr96": [6.99, 9.75, 2.47], "Zr97": [0.28, 0.51, 7.99], "Zr98": [10.95, 9.33, 10.79], "Zr99": [10.35, 7.87, 5.25], "Zr100": [8.01, 3.36, 1.32], "Zr101": [3.33, 10.3, 8.94], "Zr102": [2.94, 4.11, 0.49], "Zr103": [3.01, 7.53, 6.56], "Zr104": [3.26, 4.99, 3.58], "Zr105": [5.44, 4.09, 9.67], "Zr106": [3.37, 6.56, 9.74], "Zr107": [5.81, 6.78, 0.9], "I108": [1.78, 10.8, 6.7]}}, "gap_in_hse06_ev": 5.24, "gap_in_r2scan_ev": 4.07, "levels": [{"charges": "+1/0", "above_valence_edge_in_hse06_ev": 4.52, "below_conduction_edge_in_hse06_ev": 0.72, "above_valence_edge_in_r2scan_ev": 3.65, "notes_on_hse06": ["Here the spin changes on the atoms beside the I, and hardly on the I itself."]}, {"charges": "0/−1", "above_valence_edge_in_hse06_ev": 4.85, "below_conduction_edge_in_hse06_ev": 0.39, "above_valence_edge_in_r2scan_ev": 4.06, "notes_on_hse06": ["Here the spin changes on the atoms beside the I, and hardly on the I itself."]}], "vertical_levels": [{"from_charge": "0", "to_charge": "+1", "above_valence_edge_in_hse06_ev": 3.27, "below_conduction_edge_in_hse06_ev": 1.97}, {"from_charge": "−1", "to_charge": "0", "above_valence_edge_in_hse06_ev": 4.19, "below_conduction_edge_in_hse06_ev": 1.05}], "u_by_charge_in_hse06_ev": {"0": 0.34}, "states_in_hse06": [{"charge": "+1", "unpaired_electrons": 0, "lowest_of_the_charges_tried_at_fermi_levels": "below 4.52 eV", "formation_energy_in_r2scan_ev": 4.48, "correction_included_in_hse06_ev": 0.37, "bonds_of_the_added_I": "Zr at 2.92, Zr at 3.07, Zr at 3.08, Zr at 3.09, Zr at 3.29 Å", "unpaired_electrons_tried_in_either_method": [0], "starts": {"HSE06": 1, "r²SCAN": 10}, "largest_force_ev_per_angstrom": 0.017, "relaxed_positions_of_atoms_that_moved_over_0.15_angstrom": {"O2": [0.4, 11.42, 10.04], "O4": [8.45, 8.69, 5.45], "O5": [1.17, 8.59, 0.62], "O7": [1.5, 1.93, 1.47], "O8": [3.11, 0.62, 4.96], "O9": [8.66, 1.78, 11.17], "O11": [4.46, 0.11, 7.24], "O13": [1.45, 8.07, 5.48], "O14": [10.63, 7.2, 3.29], "O15": [8.87, 9.54, 0.16], "O17": [9.89, 2.65, 1.97], "O18": [5.02, 5.85, 8.68], "O19": [6.98, 9.56, 9.07], "O24": [3.1, 1.54, 8.79], "O25": [8.59, 10.65, 3.18], "O29": [0.48, 1.0, 3.95], "O30": [6.96, 3.75, 10.48], "O31": [9.5, 10.22, 9.1], "O33": [4.21, 8.54, 8.46], "O35": [4.94, 6.82, 6.09], "O36": [9.38, 4.21, 11.15], "O39": [5.28, 1.8, 5.57], "O41": [3.5, 10.83, 11.27], "O42": [10.59, 3.74, 4.84], "O45": [0.83, 4.64, 8.07], "O46": [1.21, 3.32, 10.88], "O47": [8.11, 1.47, 8.62], "O48": [0.06, -0.02, 0.87], "O49": [1.07, 2.15, 7.08], "O50": [8.06, 2.16, 4.96], "O51": [9.43, 0.31, 6.51], "O53": [6.68, 10.71, 0.86], "O55": [4.72, 5.36, 11.4], "O61": [2.5, 6.93, 3.02], "O62": [8.73, 6.29, 4.75], "O63": [4.24, 2.78, 11.08], "O64": [10.75, 9.74, 4.75], "O65": [10.47, 2.74, 9.26], "O67": [6.22, 2.38, 1.85], "O68": [5.76, 11.64, 10.06], "O69": [3.78, 0.97, 2.09], "O71": [7.24, 7.64, 7.4], "Zr75": [0.65, 2.86, 3.07], "Zr76": [10.65, 1.92, 0.14], "Zr77": [7.81, 10.95, 10.44], "Zr78": [2.13, 10.82, 1.4], "Zr79": [8.42, 9.44, 7.43], "Zr80": [5.06, 1.16, 11.92], "Zr81": [6.06, 7.75, 9.06], "Zr83": [8.6, 3.48, 9.28], "Zr84": [1.0, 6.87, 1.63], "Zr86": [3.22, 1.65, 6.69], "Zr89": [9.55, 0.53, 4.45], "Zr92": [4.9, 2.22, 3.4], "Zr93": [6.97, 7.2, 5.49], "Zr95": [9.02, 6.24, 10.84], "Zr97": [-0.67, 0.95, 8.12], "Zr98": [10.74, 9.63, 10.91], "Zr101": [4.21, 10.66, 9.28], "Zr102": [2.74, 3.99, 0.51], "Zr105": [5.17, 3.97, 9.7], "Zr106": [3.35, 6.59, 9.93], "I108": [1.58, 9.95, 7.84]}}, {"charge": "0", "unpaired_electrons": 1, "carriers": "on or beside the defect", "lowest_of_the_charges_tried_at_fermi_levels": "above 4.52 eV and below 4.85 eV", "formation_energy_in_r2scan_ev": 8.13, "bonds_of_the_added_I": "Zr at 2.93, Zr at 3.06, Zr at 3.06, Zr at 3.21, Zr at 3.41 Å", "atoms_with_most_spin": [{"atom": "Zr87", "spin": 0.34, "from_the_added_atom_angstrom": 3.2, "bonds": "O at 2.05, O at 2.05, O at 2.17, O at 2.21, O at 2.27, O at 2.30, I at 3.21 Å"}, {"atom": "Zr86", "spin": 0.32, "from_the_added_atom_angstrom": 3.4, "bonds": "O at 2.04, O at 2.06, O at 2.09, O at 2.20, O at 2.23, O at 2.54, I at 3.41 Å"}], "unpaired_electrons_tried_in_either_method": [1], "starts": {"HSE06": 1, "r²SCAN": 15}, "largest_force_ev_per_angstrom": 0.031, "relaxed_positions_of_atoms_that_moved_over_0.15_angstrom": {"O2": [0.37, 11.45, 10.05], "O4": [8.45, 8.7, 5.44], "O5": [1.19, 8.58, 0.62], "O6": [3.1, 3.59, 7.04], "O7": [1.5, 1.93, 1.48], "O8": [3.39, 0.77, 4.63], "O9": [8.65, 1.77, 11.19], "O13": [1.48, 8.1, 5.48], "O14": [10.62, 7.21, 3.29], "O15": [8.89, 9.53, 0.14], "O16": [6.81, 5.09, 5.8], "O17": [9.88, 2.65, 1.97], "O18": [5.02, 5.85, 8.69], "O19": [6.99, 9.55, 9.08], "O24": [3.08, 1.54, 8.72], "O25": [8.63, 10.61, 3.15], "O27": [5.83, 0.23, 3.47], "O29": [0.47, 1.04, 3.98], "O30": [6.94, 3.73, 10.48], "O31": [9.49, 10.22, 9.09], "O33": [4.23, 8.54, 8.44], "O35": [4.92, 6.81, 6.07], "O36": [9.36, 4.21, 11.14], "O41": [3.5, 10.82, 11.21], "O45": [0.78, 4.63, 8.06], "O46": [1.21, 3.3, 10.86], "O47": [8.12, 1.48, 8.63], "O48": [0.08, -0.03, 0.86], "O49": [0.98, 2.13, 7.08], "O51": [9.4, 0.3, 6.51], "O53": [6.67, 10.66, 0.81], "O55": [4.7, 5.34, 11.41], "O61": [2.49, 6.93, 3.01], "O62": [8.73, 6.3, 4.75], "O63": [4.21, 2.77, 11.05], "O64": [10.79, 9.76, 4.79], "O65": [10.46, 2.75, 9.27], "O67": [6.2, 2.36, 1.8], "O68": [5.76, 11.67, 10.0], "O69": [3.8, 0.93, 2.0], "O71": [7.22, 7.64, 7.39], "Zr75": [0.63, 2.87, 3.07], "Zr76": [10.65, 1.92, 0.14], "Zr77": [7.83, 10.95, 10.42], "Zr78": [2.16, 10.8, 1.38], "Zr79": [8.42, 9.43, 7.43], "Zr80": [5.11, 1.18, 11.88], "Zr81": [6.04, 7.76, 9.06], "Zr83": [8.6, 3.49, 9.27], "Zr84": [0.99, 6.87, 1.63], "Zr86": [3.07, 1.6, 6.52], "Zr89": [9.56, 0.51, 4.44], "Zr92": [4.8, 2.13, 3.44], "Zr93": [6.96, 7.2, 5.48], "Zr94": [7.13, 1.87, 6.74], "Zr95": [9.01, 6.24, 10.85], "Zr97": [-0.66, 0.97, 8.1], "Zr98": [10.76, 9.63, 10.89], "Zr101": [4.18, 10.73, 9.22], "Zr102": [2.73, 3.97, 0.51], "Zr105": [5.16, 3.96, 9.68], "Zr106": [3.35, 6.57, 9.93], "I108": [1.52, 9.84, 8.0]}}, {"charge": "−1", "unpaired_electrons": 0, "carriers": "on or beside the defect", "lowest_of_the_charges_tried_at_fermi_levels": "above 4.85 eV", "formation_energy_in_r2scan_ev": 12.19, "correction_included_in_hse06_ev": -0.23, "bonds_of_the_added_I": "Zr at 2.94, Zr at 3.05, Zr at 3.07, Zr at 3.22, Zr at 3.43 Å", "other_minima": [{"uncorrected_energy_over_this_in_hse06_ev": -0.32, "unpaired_electrons": 0, "carriers": "some trapped elsewhere in the film"}, {"uncorrected_energy_over_this_in_hse06_ev": -0.18, "unpaired_electrons": 2, "carriers": "some trapped elsewhere in the film"}], "unpaired_electrons_tried_in_either_method": [0, 2], "starts": {"HSE06": 3, "r²SCAN": 19}, "largest_force_ev_per_angstrom": 0.023, "relaxed_positions_of_atoms_that_moved_over_0.15_angstrom": {"O2": [0.36, 11.46, 10.04], "O4": [8.45, 8.71, 5.44], "O5": [1.19, 8.57, 0.61], "O6": [3.04, 3.61, 7.06], "O7": [1.53, 1.97, 1.48], "O8": [3.46, 0.78, 4.56], "O9": [8.66, 1.78, 11.21], "O11": [4.27, 0.04, 7.09], "O13": [1.48, 8.09, 5.51], "O14": [10.62, 7.24, 3.29], "O15": [8.92, 9.54, 0.14], "O16": [6.81, 5.1, 5.8], "O17": [9.89, 2.68, 1.95], "O18": [5.04, 5.85, 8.7], "O19": [7.0, 9.55, 9.09], "O24": [3.07, 1.54, 8.73], "O25": [8.67, 10.58, 3.14], "O27": [5.87, 0.23, 3.45], "O29": [0.45, 1.05, 3.93], "O30": [6.96, 3.73, 10.48], "O31": [9.5, 10.23, 9.08], "O33": [4.23, 8.53, 8.46], "O35": [4.92, 6.81, 6.08], "O36": [9.37, 4.23, 11.13], "O41": [3.53, 10.82, 11.21], "O45": [0.75, 4.65, 8.08], "O46": [1.23, 3.31, 10.85], "O47": [8.12, 1.5, 8.64], "O48": [0.12, -0.01, 0.85], "O49": [0.93, 2.15, 7.1], "O51": [9.35, 0.35, 6.52], "O53": [6.69, 10.65, 0.8], "O55": [4.72, 5.34, 11.41], "O61": [2.48, 6.94, 3.02], "O62": [8.73, 6.3, 4.76], "O63": [4.22, 2.78, 11.05], "O64": [10.8, 9.8, 4.89], "O65": [10.45, 2.76, 9.28], "O67": [6.22, 2.36, 1.78], "O68": [5.78, 11.69, 9.99], "O69": [3.83, 0.95, 1.99], "O71": [7.21, 7.64, 7.4], "Zr75": [0.63, 2.89, 3.07], "Zr76": [10.68, 1.93, 0.13], "Zr77": [7.86, 10.96, 10.41], "Zr78": [2.2, 10.82, 1.4], "Zr79": [8.42, 9.44, 7.43], "Zr80": [5.14, 1.19, 11.87], "Zr81": [6.04, 7.77, 9.07], "Zr83": [8.6, 3.51, 9.27], "Zr84": [1.0, 6.87, 1.64], "Zr89": [9.57, 0.51, 4.44], "Zr92": [4.82, 2.13, 3.45], "Zr93": [6.96, 7.2, 5.49], "Zr94": [7.16, 1.85, 6.73], "Zr95": [9.01, 6.25, 10.85], "Zr97": [-0.64, 0.99, 8.09], "Zr98": [10.79, 9.64, 10.89], "Zr101": [4.18, 10.75, 9.21], "Zr102": [2.74, 3.96, 0.51], "Zr105": [5.17, 3.96, 9.68], "Zr106": [3.36, 6.57, 9.93], "I108": [1.52, 9.82, 8.06]}}]}